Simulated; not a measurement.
{"formula": "TbNiSb", "space_group": "F-43m", "property": "second-order optical susceptibility", "method": {"name": "r²SCAN perturbation theory to third order, for the electrons at low frequency with the ions held", "program": "Our DFT code, with our own scripts for the figures over directions", "known_error": "In our tests on CdTe, ZnGeP₂, GaAs and ZnO, whose gaps in r²SCAN are under 1.5 eV, the largest entries were 1.2, 1.2, 1.35 and 3.2 times those measured with infrared light (ZnO's by Zu et al., arXiv:2304.14532), and a smaller entry was far rougher."}, "notes": ["The response has local fields but no excitons, and keeps r²SCAN's own gap, which is about 0.4 eV on its k-mesh, though a mesh can miss the band edges.", "d is half of χ⁽²⁾, in Voigt's notation with x, y and z along a, b and c. Symmetry, and Kleinman's at low frequency, gives the entries that aren't listed, and all change sign in the inverted crystal.", "A powder's d is Kurtz and Perry's root mean square over orientations, which ignores phase matching. The largest d is a size, without its sign.", "A direction in square brackets is a lattice vector's.", "The tests that give the known error had no compound of Tb.", "The values leave out spin–orbit coupling.", "The remaining notes are on the crystal's structure and ground state.", "Tb is calculated as trivalent, with its 4f electrons held in the core, so their moment and levels are left out. Its PAW file is pslibrary's, regenerated with an added f projector that was set by agreement with VASP.", "The ground state's values with spin–orbit coupling are our DFT code's without it, plus the changes that VASP finds in r²SCAN, since our DFT code can't add it with our PAW files that hold 4f electrons in the core."], "caution": "The crystal's structure or ground state is in some doubt; see the notes after the results.", "structure": {"cell": {"a": 6.333}, "sites": [["Tb", "4a", 0, 0, 0], ["Ni", "4c", 0.25, 0.25, 0.25], ["Sb", "4b", 0.5, 0.5, 0.5]], "relaxed_in": "r²SCAN", "starting_structure": "a measured one from the Crystallography Open Database"}, "values": {"powder_d_pm_per_V": 175, "largest_d_with_pump_and_harmonic_polarised_alike_pm_per_V": 239, "light_polarised_for_that_d": "along [111]", "d_pm_per_V": {"d14": -207}, "refractive_index": 4.116, "miller_ratio_pm_per_V": 0.043}, "ground_state": {"method": "r²SCAN", "program": "our DFT code", "energy_above_hull_meV_per_atom": 0, "magnetic_order_without_4f_moments": "none"}, "notes_on_the_results": {"notes": ["Miller's ratio is the powder's d over the cube of the mean linear susceptibility. The run bounds its own numerical error at 0.81 pm/V in an entry of d.", "The remaining notes are on the crystal's structure and ground state.", "Learned potentials relaxed some other structures of this formula and put them higher, and DFT didn't calculate them, so one may still be lower.", "Without spin–orbit coupling, a narrow gap in r²SCAN of a compound of Sb, Te, Hg or Tl can be too wide as well as too narrow."]}, "run_times": {"this_property": ["Our DFT code, r²SCAN DFPT Raman tensors and χ⁽²⁾ with their ground state (3 atoms, 5×5×5 k-mesh, 8×8×8 non-uniform k-mesh for the field's response in a reduced basis): 1.7 min on 16 vCPUs (AMD EPYC)."]}}